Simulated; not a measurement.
{"formula": "Zn3MnS4", "space_group": "P3m1", "property": "altermagnetism and spin splitting", "method": {"name": "r²SCAN", "program": "dft", "known_error": "Its classing of a given order agreed with a second analysis for all 137 antiferromagnets in our tests, so it is as sure as the calculated order and structure."}, "notes": ["These values belong to the calculated collinear order, which may well not be the real one, and another order would have others.", "The remaining notes are on the crystal's structure and ground state.", "r²SCAN can choose the wrong magnetic order, or give one to a crystal that really has none."], "caution": "The crystal's structure or ground state is in some doubt; see the notes after the results.", "values": {"is_altermagnet": false, "largest_spin_moment_within_a_sphere_μB": 4.1}, "structure": {"cell": {"a": 3.825, "c": 12.655}, "sites": [["Zn", "1a", 0, 0, 0], ["Zn", "1a", 0, 0, 0.4919], ["Zn", "1b", "1/3", "2/3", 0.2459], ["Mn", "1b", "1/3", "2/3", 0.745], ["S", "1a", 0, 0, 0.307], ["S", "1a", 0, 0, 0.8152], ["S", "1b", "1/3", "2/3", 0.0609], ["S", "1b", "1/3", "2/3", 0.5542]], "relaxed_in": "r²SCAN", "starting_structure": "a calculated one from the Materials Project"}, "ground_state": {"method": "r²SCAN", "program": "dft", "energy_above_hull_meV_per_atom": 10, "magnetic_order": "antiferromagnetic"}, "notes_on_the_results": {"notes": ["In the calculated order, spins are opposed in 2/3 of the Mn–Mn pairs at 3.83 Å. The real crystal's pattern can be another.", "It isn't an altermagnet, since a translation takes one spin's atoms to the other's, which makes the two spins' bands the same at every k-point. None of the orders that were searched is one.", "The remaining notes are on the crystal's structure and ground state.", "A non-collinear magnetic order, of which none was calculated, is likely to be lower.", "In its magnetic order, a distortion shifts atoms by up to 0.03 Å, which is averaged out in the structure that is given.", "Without a U, the gap in r²SCAN of a compound with moments on an open d shell can be several times too narrow."]}}